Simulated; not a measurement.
{"formula": "Ca2FeIrO6", "space_group": "P2_1/c", "property": "electric field gradients and quadrupole couplings", "method": {"name": "r²SCAN+U (U = 2.5 eV on Fe)", "program": "dft", "known_error": "These runs use the DFT code's usual PAW data, as the ground state did."}, "notes": ["The gradients are for atoms at rest. Vzz is the tensor's principal value of largest size. A coupling is the size of eQVzz/h, for the isotope's tabulated quadrupole moment Q (Stone, IAEA, INDC(NDS)-0833, 2021). A site's number counts its element's sites in the structure's order.", "Spin–orbit coupling is left out, which can move the gradients at and beside Ir. In our tests it moved some heavy elements' by next to nothing, and Bi's in Bi₂Se₃ by over half.", "The gradient at Ir depends on how its open d shell is filled, which spin–orbit coupling, left out here, can change. In our tests on four salts of Fe with nearly degenerate d orbitals, the splittings were mostly 1.6 to 3 times too large.", "The remaining notes are on the crystal's structure and ground state.", "The magnetic orders were compared without spin–orbit coupling, which is strong on Ir, and can change which is lowest.", "r²SCAN+U can choose the wrong magnetic order, or give one to a crystal that really has none."], "caution": "The crystal's structure or ground state is in some doubt; see the notes after the results.", "structure": {"cell": {"a": 5.367, "b": 5.506, "c": 9.41, "beta": 125.14}, "sites": [["Ca", "4e", 0.2594, 0.0543, 0.7477], ["Fe", "2a", 0, 0, 0], ["Ir", "2d", 0.5, 0, 0.5], ["O", "4e", 0.1614, 0.0254, 0.2498], ["O", "4e", 0.2492, 0.7035, 0.0475], ["O", "4e", 0.3536, 0.2107, 0.045]], "relaxed_in": "r²SCAN+U (U = 2.5 eV on Fe)", "starting_structure": "a calculated one from the Materials Project"}, "values": {"sites": {"Ca": {"Vzz_1e21_V_per_m2": -2.33, "asymmetry": 0.11, "isotope": "43Ca", "quadrupole_coupling_size_MHz": 2.29, "highest_NQR_line_MHz": 0.491}, "Fe": {"Vzz_1e21_V_per_m2": 3.55, "asymmetry": 0.43}, "Ir": {"Vzz_1e21_V_per_m2": 19.4, "asymmetry": 0.3, "isotope": "191Ir", "quadrupole_coupling_size_MHz": 383, "highest_NQR_line_MHz": 194}, "O1": {"Vzz_1e21_V_per_m2": 10.1, "asymmetry": 0.24, "isotope": "17O", "quadrupole_coupling_size_MHz": 6.25, "highest_NQR_line_MHz": 1.85}, "O2": {"Vzz_1e21_V_per_m2": 9.98, "asymmetry": 0.23, "isotope": "17O", "quadrupole_coupling_size_MHz": 6.18, "highest_NQR_line_MHz": 1.84}, "O3": {"Vzz_1e21_V_per_m2": 8.07, "asymmetry": 0.16, "isotope": "17O", "quadrupole_coupling_size_MHz": 5.0, "highest_NQR_line_MHz": 1.49}}}, "ground_state": {"method": "r²SCAN+U", "program": "dft", "energy_above_hull_meV_per_atom": 3, "magnetic_order": "antiferromagnetic"}, "notes_on_the_results": {"notes": ["By Löwdin's projections in the DFT code, Ir's d orbitals hold 6.76 electrons, and dxy + dx²−y² − (dxz + dyz)/2 − dz² is +0.39, with z along the axis of Vzz. These counts move charge from anions to cations, so they compare only between sites with like neighbours, and to about 0.03 electron. A positive imbalance makes Vzz more positive, but uneven p orbitals, which aren't counted, often outweigh it.", "The gradient at Ir is less sure than the known error says.", "The gradients are those of the magnetic state, whose order, uneven filling of the orbitals or slight distortion can give a site a gradient or an asymmetry that the structure's symmetry forbids. Where it makes a site's atoms differ, the largest is given. Vzz runs from +18.4 to +19.4 at Ir, from −2.33 to −2.23 at Ca and from +7.61 to +8.07 at O3. An NQR line leaves out the hyperfine field of that order, which would split it.", "The remaining notes are on the crystal's structure and ground state.", "In its magnetic order, a distortion shifts atoms by up to 0.03 Å, which is averaged out in the structure that is given.", "The electrons with a U may settle in several states, and this is the lowest that a search found in this cell.", "The crystal has moments on Ir, which has no U, and in our tests on such compounds so narrow a gap in r²SCAN+U was typically a seventh of HSE06's.", "We don't give the band gap with spin–orbit coupling, which is in doubt."]}, "run_times": {"this_property": ["r²SCAN+U single point with electric field gradients (40 atoms, 240 k-points, spin-polarised): 10 min on 16 vCPUs (Intel Xeon).", "r²SCAN+U single point (40 atoms, 240 k-points, spin-polarised): 3.9 min on 32 vCPUs (AMD EPYC).", "Together these used 4.8 vCPU-hours."]}}